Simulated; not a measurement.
{"formula": "Ag8SnTe6", "space_group": "Pmn2_1", "property": "orbital make-up of the electronic states", "method": {"name": "r²SCAN+rVV10, with Löwdin's projections of the states", "program": "our DFT code", "known_error": "In our tests on 61 crystals, our DFT code and VASP agreed within 0.05 eV on a centre and 1 point on a share nine times in ten, but another choice of orbitals often changes a share by 10 to 60% of itself, and typically moves a centre by 0.1 eV, or by 0.3 for an early metal's d and 0.7 for a metal's p."}, "notes": ["Our DFT code projects the states on free atoms' orbitals, made orthogonal by Löwdin's method, and our own script averages over energy, so counts and shares are approximate.", "A shell's centre is the mean energy of the middle 80% of its filled states, over all its element's atoms, and its marks are the means around their 10% and 90% points. Its count includes its share of the bonds, so a formally empty shell has one too.", "Energies are from the valence-band top, and states are counted down to −12 eV, or −17 for Sn 5s, Sn 5p, Te 5s and Te 5p. A shell may have gaps between its marks, so its centre is a mean and needn't be a level. Weight in a distant band can pull a mark far out, and the centre too.", "The shares of the highest filled and the lowest empty state are means over any states that are degenerate with them. Those within 0.3 eV can differ, since a flatter band nearby can outweigh that state.", "The rest of the states lies in shells that aren't named, such as most elements' outer s, or in no orbital, as between the atoms. Most metals' empty p shells aren't projected on, so their neighbours' counts and shares take in part of that weight.", "These states are calculated without spin–orbit coupling, which would split Sn 5p and Te 5p.", "The remaining notes are on the crystal's structure and ground state.", "r²SCAN+rVV10 puts Cu's and Ag's filled d levels too high, so such a compound's gap is typically 0.6 to 1.1 eV too narrow, and can close."], "caution": "The crystal's structure or ground state is in some doubt; see the notes after the results.", "structure": {"cell": {"a": 8.429, "b": 8.226, "c": 11.625}, "sites": [["Ag", "2a", 0, 0.1228, 0], ["Ag", "2a", 0, 0.1873, 0.415], ["Ag", "4b", 0.1761, 1.0185, 0.2114], ["Ag", "4b", 0.2282, 0.6159, 0.8336], ["Ag", "4b", 0.2418, 0.6898, 0.0857], ["Sn", "2a", 0, 0.7448, 0.4782], ["Te", "2a", 0, 0.0131, 0.6145], ["Te", "2a", 0, 0.3163, 0.1982], ["Te", "2a", 0, 0.5027, 0.6365], ["Te", "2a", 0, 0.7951, 0.9536], ["Te", "4b", 0.2362, 0.257, 0.8464]], "relaxed_in": "r²SCAN+rVV10", "starting_structure": "a calculated one from the Alexandria database"}, "values": {"filled_shells": {"Ag 4d": {"electrons_per_atom": 9.9, "centre_eV": -4.06, "lower_mark_eV": -5.0, "upper_mark_eV": -2.9}, "Sn 5s": {"electrons_per_atom": 1.3, "centre_eV": -8.34, "lower_mark_eV": -12.3, "upper_mark_eV": -4.8}, "Sn 5p": {"electrons_per_atom": 2.3, "centre_eV": null, "lower_mark_eV": null, "upper_mark_eV": -1.6}, "Te 5s": {"electrons_per_atom": 1.8, "centre_eV": -11.25, "lower_mark_eV": -12.1, "upper_mark_eV": -6.5}, "Te 5p": {"electrons_per_atom": 4.6, "centre_eV": -2.7, "lower_mark_eV": -5.4, "upper_mark_eV": -0.5}}, "shares_within_0.3_eV_of_the_valence_band_top_percent": {"Te 5p": 73, "Ag 4d": 19, "Te 5s": 1, "Sn 5p": 1, "the rest": 6}, "shares_within_0.3_eV_of_the_conduction_band_bottom_percent": {"Te 5p": 52, "Sn 5s": 27, "Ag 4d": 6, "Te 5s": 4, "Sn 5p": 3, "the rest": 9}, "shares_of_the_highest_filled_state_percent": {"Te 5p": 78, "Ag 4d": 18, "the rest": 3}, "shares_of_the_lowest_empty_state_percent": {"Te 5p": 53, "Sn 5s": 31, "Te 5s": 6, "Ag 4d": 6, "the rest": 5}}, "ground_state": {"method": "r²SCAN+rVV10", "program": "our DFT code", "energy_above_hull_meV_per_atom": 44, "magnetic_order": "none"}, "notes_on_the_results": {"notes": ["Part of Sn 5p lies far down, among the s bands, which pull its lower mark down to −11.3 eV, and can pull its centre too, which comes out at −4.73 eV, so neither is given as a value.", "The remaining notes are on the crystal's structure and ground state.", "The crystal's relaxation moved far from the starting structure.", "The ground state's band edges weren't searched for again with spin–orbit coupling, so its gap with that may be too wide."]}, "run_times": {"this_property": ["Our DFT code, r²SCAN+rVV10 single point with density of states (30 atoms, 48 k-points, 245-point k-mesh for the density of states): 6.7 min on 16 vCPUs (Intel Xeon)."]}}